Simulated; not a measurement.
{"formula": "RbSrCuF6", "space_group": "Imma", "property": "altermagnetism and spin splitting", "method": {"name": "r²SCAN", "program": "dft", "known_error": "Its classing of a given order agreed with a second analysis for all 137 antiferromagnets in our tests, and r²SCAN overstated the largest splitting by 40% in the one metal that we set against photoemission (Yang et al., arXiv:2405.12575)."}, "notes": ["The remaining notes are on the crystal's structure and ground state.", "r²SCAN can choose the wrong magnetic order, or give one to a crystal that really has none."], "caution": "The crystal's structure or ground state is in some doubt; see the notes after the results.", "values": {"is_altermagnet": true, "largest_spin_moment_within_a_sphere_μB": 1.18, "wave_type": "d", "mean_splitting_in_the_top_1_eV_of_filled_states_eV": 0.018, "mean_splitting_in_the_bottom_1_eV_of_empty_states_eV": 0.008, "largest_splitting_in_those_filled_states_eV": 0.166, "is_clearly_below_other_sorts_of_order": true, "best_other_order_less_best_altermagnet_meV_per_magnetic_atom": 3.5}, "structure": {"cell": {"a": 7.329, "b": 7.98, "c": 9.96}, "sites": [["Rb", "4e", 0, 0.25, 0.5942], ["Sr", "4a", 0, 0, 0], ["Cu", "4c", 0.25, 0.25, 0.25], ["F", "4e", 0, 0.25, 0.1921], ["F", "4e", 0, 0.25, 0.8747], ["F", "16j", 0.2135, 0.0843, 0.3802]], "relaxed_in": "r²SCAN", "starting_structure": "a calculated one from the Alexandria database"}, "ground_state": {"method": "r²SCAN", "program": "dft", "energy_above_hull_meV_per_atom": 21, "magnetic_order": "antiferromagnetic"}, "notes_on_the_results": {"notes": ["In the calculated order, spins are opposed in all of the Cu–Cu pairs at 3.66 Å. The real crystal's pattern can be another.", "It is an altermagnet, of d-wave type. No translation or inversion takes one spin's atoms to the other's, but a twofold rotation does. So the two spins' bands are split, with a sign that changes across two surfaces through Γ. Of the orders that were searched, the best that isn't an altermagnet lies 3.5 meV per Cu higher. That compares the best order of each sort on the structure and k-points of the search's rougher runs, and so leaves out what each gains by relaxing. An order that alternates from cell to cell is no altermagnet. For each of the 4 distinct ways to double the cell, the one that is most like this order was also run, with no atom moved from this order's own relaxed structure. The lowest of those, which alternates across the (011) planes, lies 3.7 meV per Cu higher. The energy that is given for the best other order counts the lowest of the doubled cells too.", "The splittings leave out spin–orbit coupling, and are between each band and the same band of the other spin at its k-point. A mean splitting is over a mesh of 251 k-points that is skewed to keep off the planes where symmetry allows no splitting. The largest splitting found in the top 1 eV of the filled states is 0.17 eV, between −1.04 and −0.87 eV from the valence top, at the zone-boundary point k = (0.5, 0, 0.5). Bands are paired in order of energy, which understates a splitting where they cross. Here k is in the reciprocal axes of the conventional cell.", "The remaining notes are on the crystal's structure and ground state.", "Without a U, the gap in r²SCAN of a compound with moments on an open d shell can be several times too narrow."]}, "run_times": {"this_property": ["r²SCAN single point with band energies (18 atoms, 5×5×5 k-mesh, bands at 125 k-points, spin-polarised): 33 s on 16 vCPUs (Intel Xeon).", "r²SCAN single point, 5 runs (spin-polarised): from 13 s (18 atoms, 4×4×4 k-mesh) to 57 s (36 atoms, 32 k-points) on 16 vCPUs (Intel Xeon), summing to 2.6 min.", "Together these used 50 vCPU-minutes."]}}